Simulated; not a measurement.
{"formula": "BeO", "space_group": "P6_3mc", "property": "lattice thermal conductivity", "of": {"temperature_K": 300}, "method": {"name": "the phonons' Boltzmann equation with three-phonon, four-phonon and isotope scattering, and wave-like tunnelling between branches, on forces from r²SCAN", "program": "The DFT code, phono3py 4.13 and FourPhonon 1.3, with our own scripts for the force constants", "known_error": "In our test of r²SCAN near 300 K on 44 crystals that are bonded in three dimensions, it lay typically 13% above single crystals' measured values and 50% above polycrystals', and one in ten was off by a factor of 2."}, "notes": ["The conductivity is a mean over directions, for the perfect lattice as it is at 0 K, whether or not that survives to this temperature.", "The force constants were fitted to the forces in 108 randomly displaced supercells, with Born charges found by perturbation theory with r²SCAN.", "The strongest bonds set the cubic forces' share, which says little of a loosely held atom.", "The carriers' medians are weighted by the heat that each mode carries, and that of the free path needn't be the product of the other two. These medians follow whichever modes still carry the heat, so more scattering can raise them.", "Branches are counted from the lowest at each wavevector.", "The phonons' mesh has 3,971 wavevectors, and a listed mode's share of the heat is that of all its equivalent wavevectors together. The modes nearest Γ also stand for the longer waves that the mesh misses, so their shares, and those of the lowest frequencies, depend on the mesh.", "The grains' walls are taken to scatter every phonon.", "Wavevectors q are in the reciprocal axes of the conventional cell.", "The remaining notes are on the crystal's structure and ground state.", "The gap in r²SCAN is typically 20 to 30% too narrow, by our tests."], "structure": {"cell": {"a": 2.69, "c": 4.37}, "sites": [["Be", "2b", "1/3", "2/3", 0], ["O", "2b", "1/3", "2/3", 0.3777]], "relaxed_in": "r²SCAN", "starting_structure": "a measured one from the Crystallography Open Database"}, "values": {"conductivity_W_per_m_K": 380, "conductivity_by_axis_W_per_m_K": {"a": 380, "b": 380, "c": 380}, "isotopically_pure_conductivity_W_per_m_K": 390, "conductivity_in_100_nm_grains_W_per_m_K": 160, "lattice_thermal_diffusivity_mm2_per_s": 120, "isochoric_heat_capacity_MJ_per_m3_K": 3.06, "heat_carriers": {"median_free_path_nm": 100, "median_speed_km_per_s": 6.7, "median_lifetime_ps": 15, "percent_of_heat_capacity_that_carries_half_the_heat": 13}, "frequency_below_which_heat_is_carried_cm-1": {"50%": 366, "90%": 549}, "percent_of_heat_by_frequency_cm-1": {"0 to 100": 11, "100 to 200": 15, "200 to 300": 13, "300 to 400": 19, "400 to 500": 23, "500 to 600": 15, "over 600": 4}, "percent_of_heat_by_branch": {"1": 23, "2": 24, "3": 23, "4": 14, "5": 11, "6": 4, "7 to 12": 1}, "modes_that_carry_the_most_heat": [{"branch": 3, "at": "q = (1/19, 0, 0)", "equivalent_wavevectors": 6, "frequency_cm-1": 94, "speed_km_per_s": 12, "lifetime_ps": 180, "percent_of_heat": 2.9}, {"branch": 3, "at": "q = (1/19, 0, 1/11)", "equivalent_wavevectors": 12, "frequency_cm-1": 122, "speed_km_per_s": 12, "lifetime_ps": 100, "percent_of_heat": 2.6}, {"branch": 2, "at": "q = (1/19, 0, 0)", "equivalent_wavevectors": 6, "frequency_cm-1": 56, "speed_km_per_s": 7.4, "lifetime_ps": 260, "percent_of_heat": 1.5}, {"branch": 1, "at": "q = (1/19, 0, 1/11)", "equivalent_wavevectors": 12, "frequency_cm-1": 74, "speed_km_per_s": 7.2, "lifetime_ps": 150, "percent_of_heat": 1.4}, {"branch": 1, "at": "q = (1/19, 0, 0)", "equivalent_wavevectors": 6, "frequency_cm-1": 53, "speed_km_per_s": 7.1, "lifetime_ps": 230, "percent_of_heat": 1.2}, {"branch": 2, "at": "q = (1/19, 0, 1/11)", "equivalent_wavevectors": 12, "frequency_cm-1": 81, "speed_km_per_s": 8.0, "lifetime_ps": 89, "percent_of_heat": 1.1}, {"branch": 3, "at": "q = (1/19, 1/19, 1/11)", "equivalent_wavevectors": 12, "frequency_cm-1": 177, "speed_km_per_s": 12, "lifetime_ps": 33, "percent_of_heat": 0.7}, {"branch": 2, "at": "q = (1/19, 1/19, 1/11)", "equivalent_wavevectors": 12, "frequency_cm-1": 110, "speed_km_per_s": 7.5, "lifetime_ps": 78, "percent_of_heat": 0.7}], "heat_capacity_weighted_anharmonic_linewidth_percent_of_frequency": 0.18, "cubic_forces_at_classical_thermal_displacements_percent_of_harmonic": 12, "four_phonon_percent_of_heat_carrying_phonons_scattering": 5, "tunnelling_percent_of_conductivity": 0}, "measured": ["The measured thermal conductivity of the lattice is 370 W/(m K), at 300 K (quoted by Toher et al., arXiv:1407.7789, 2014).", "Defects scatter too, so a real sample's value tends to lie below a perfect crystal's.", "Measured: thermal conductivity 250 W/(m K) (substrate).", "Measured: thermal conductivity 370 W/(m K) (bromellite, in the basal plane).", "Measured: thermal conductivity 272 W/(m K) (300 K, 99.5% BeO).", "Measured: thermal conductivity 210 W/(m K) (300 K)."], "ground_state": {"method": "r²SCAN", "program": "dft", "energy_above_hull_meV_per_atom": 0, "magnetic_order": "none"}, "notes_on_the_results": {"notes": ["The conductivity would be 9% higher without four-phonon scattering, and 14% lower in the relaxation-time approximation.", "Our own correction for the longest sound waves, which phono3py's mesh samples poorly, gives 5% of the conductivity.", "A separate calculation of its harmonic spectrum, by frozen waves, found no imaginary mode at its own wavevectors."]}, "run_times": {"this_property": ["Drawing of randomly displaced supercells: 1 s on 4 vCPUs (AMD EPYC).", "r²SCAN single point, 112 runs: from 2 s (20 atoms, 18 k-points) to 15 s (32 atoms, 36 k-points) on 4 vCPUs, summing to 7.2 min.", "r²SCAN DFPT permittivity and Born charges with their ground state (4 atoms, 486 k-points): 9 s on 4 vCPUs (Intel Xeon).", "phono3py and FourPhonon, phonon Boltzmann transport with three-phonon scattering and randomly sampled four-phonon processes, after a fit of force constants to given forces (4 atoms, 3,971 three-phonon q-points): 3.9 min on 16 vCPUs (Intel Xeon).", "Together these used 92 vCPU-minutes."]}}